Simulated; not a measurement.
{"material": "amorphous SiO₂/largely crystalline HfO₂ with an oxide layer of Pr", "family": "dipole layers between amorphous silica and largely crystalline hafnia", "design": {"dopant": "Pr", "codopant": null, "share": 50}, "added_cations_1e14_per_cm2": {"Pr": 7.26}, "method": "Learned potentials made this structure. NEP89 quenched the two films, and PET-MAD relaxed them, and then, with every mass set to 25 u, melted the middle of the stack at 5000 K, held it at 3200 K for 4.5 ps, cooled it to 1400 K in 9 ps and then to 100 K, and relaxed it. r²SCAN in our DFT code at 500 eV (PAW, Γ point, dipole correction) then relaxed it for up to 12 steps, towards 0.12 eV/Å. Atoms tagged 0 stayed where the potentials put them, and those tagged 2 moved as one body. The undoped stacks' and crystalline oxides' values were calculated beforehand in our DFT code, with the same PAW files. A threshold shift is the vacuum step of a blank, which is the same stack with a layer of HfO₂, less this stack's. The learned potential is poor for open 4f shells, so it melted La in place of Pr, and only the DFT relaxation tells the two apart. There Pr is trivalent, with its 4f electrons held in the core, so their levels are left out of the gap.", "check_against_measurements": {"summary": "This method missed its check against measured shifts twice. At first, against the stack with no layer, only three of La, Al, Y, Mg and Sc had the right sign, where four were asked. The blank was brought in after that, and Ti, Ta, Sr and three lanthanides were tried, the last with Y standing in for them in the melt. Differences between layers were then 0.32 V off (root mean square), where 0.25 was allowed and predicting no change gives 0.44. Against the blank, ten of the 11 shifts were too negative, and two of the three measured as positive weren't reproduced. The most negative shift was about twice the largest reported for it, and for the four new elements with negative measured shifts, differences were no better than predicting none. So the check supports a large change's direction, and not its size. Most measured doses are unknown, and two values are inferred from abstracts. The other elements, and the gap, thickness and energy, are unchecked.", "properties": {"threshold shift": {"bar": "missed, with differences between layers 0.32 V off, where 0.25 was allowed and predicting no change gives 0.44, and two of three measured positive shifts not reproduced", "least_change_taken_as_resolved": "0.75 V"}}}, "limits": "There is no silicon channel, gate metal or fixed charge, and the layer was put at the interface by hand. The potentials have no explicit long-range electrostatics. PET-MAD's energies favour large dipoles more than r²SCAN's do, so it probably exaggerates differences between layers. The slab's free faces can set its gap. The melt's height is fixed by an assumed volume for each oxide, which the added thickness mostly repeats.", "caution": "Some of these results are doubtful; see the notes after them.", "zero_of_the_shifts": "The blank only adds HfO₂ to HfO₂, which should shift nothing, yet its vacuum step lies 0.26 ± 0.05 V from that of the stack with no layer, for an unknown cause. So the zero of these shifts is unsure by about that much, and those from the blank were mostly more negative than the measured ones.", "cells": 128, "threshold_shift_V": {"mean": -0.682, "standard_error": 0.071}, "added_thickness_angstrom": {"mean": 2.849, "standard_error": 0.022}, "slab_gap_r2SCAN_plus_HSE06_opening_eV": {"mean": 4.913, "standard_error": 0.046}, "energy_per_cation_from_crystalline_oxide_eV": {"mean": -0.422, "standard_error": 0.026}, "single_cells_shifts_V": [0.82, -0.15, -1.84, 0.02, -1.17, 0.46, -1.02, -0.75, -0.31, -0.62, -1.41, -0.46, -0.91, -1.0, 1.31, 0.54, -0.24, -0.75, -0.88, -0.14, -1.14, -2.02, -0.87, -1.52, -0.89, 0.38, -0.55, -2.01, -1.59, -0.63, -1.32, -1.03, -0.17, -1.1, 0.24, -0.74, -0.51, -0.84, -0.4, -2.4, -0.87, -0.54, -0.59, -1.04, -1.58, -0.51, -1.73, -0.57, -0.83, -0.42, 1.65, -0.28, -2.05, -0.03, 0.93, -0.73, -2.38, 0.47, -0.75, -2.07, -0.73, -1.11, 0.4, -1.32, -0.2, -0.84, 1.13, -0.83, -0.86, -0.55, -0.38, -0.23, 0.2, -0.35, -0.65, -0.73, -0.81, -1.19, -0.81, -0.94, -2.12, -0.94, -1.41, -0.28, 0.27, -1.65, -0.64, 0.66, -1.42, -1.4, -1.34, -1.43, 0.3, 0.24, -0.01, -1.2, -1.5, -0.72, -1.09, -1.7, -1.35, -0.74, 0.11, -1.66, -0.91, -0.18, -1.18, -1.22, -1.85, -1.53, 0.57, -0.99, -1.81, -1.45, 0.51, 1.47, -0.28, -1.18, -0.55, -0.24, -0.76, -0.7, 0.13, 0.31, -0.12, -1.39, 0.39, -0.95], "report": "Means over 128 cells, each ± its standard error. Learned potentials melted, quenched and relaxed them, and r²SCAN relaxed their middles further.\nThreshold shift from the blank: −0.68 ± 0.07 V. Single cells scatter by 0.80 V, with quartiles of −1.20, −0.75 and −0.22 V.\nThat is a dipole of −0.25 ± 0.03 D for each added cation, counted positive where the hafnia's side is positive.\nFrom the stack with no layer, the shift would be −0.42 ± 0.07 V. The check against measurements didn't settle which zero is better.\nFormal ionic charges on the same atoms, with no electronic screening, would give −0.99 ± 0.32 V from the blank.\nIn 4 of the cells, HSE06 at fixed atoms moves the shift by +0.03 ± 0.02 V. That isn't included.\nNo measured shift was compared for Pr.\nPr: effective coordination number 5.5, with Pr–O bonds of 2.41 Å. Of its oxygens, 46% also bind Si and 58% Hf. Its depths have a standard deviation of 2.1 Å.\nAgainst the stack with no layer, Si–O–Si bridges change by −2.5 ± 0.2 a cell, and oxygens on just one Si by +5.1 ± 0.4. Against the blank, whose HfO₂ itself opens about two bridges, they change by −0.5 ± 0.2 and +1.0 ± 0.4.\nThickness added to the stack with no layer: +2.85 ± 0.02 Å. The melt was held 2.95 Å taller, by an assumed 40.6 Å³ for each added cation with its oxygen, so this thickness mostly repeats an input.\nGap of the whole slab: 4.91 ± 0.05 eV, against 5.09 in the blank. It is r²SCAN's mean of 3.89 eV, plus the 1.03 eV that HSE06 adds in 4 of the cells.\nIn r²SCAN the highest filled state lies 95% on O, with 30% in the two unmelted outer layers. In r²SCAN the lowest empty state lies 50% on O, 29% on Hf, 13% on Pr, 8% on Si, with 47% in the two unmelted outer layers. A state's shares are as our DFT code divides it among the atoms, and another division would give other shares.\nEnergy to take in a cation from Pr₂O₃ (space group 206, relaxed in r²SCAN in VASP): −0.42 ± 0.03 eV. It includes what the fast quench leaves in the glass.\nThe learned potential is poor for open 4f shells, so it melted La in place of Pr, and only the DFT relaxation tells the two apart. There Pr is trivalent, with its 4f electrons held in the core, so their levels are left out of the gap.\nr²SCAN's root mean square force on the melted atoms was 0.24 eV/Å before it relaxed them. The largest force left in a cell has a median of 0.10 eV/Å, and is at most 1.82.", "notes_on_the_results": {"known_limit": "Where our DFT code holds a lanthanide's 4f shell in the core, it uses pslibrary's PAW files with an added f projector. That projector was set by agreement with VASP, so a repeat in VASP isn't wholly independent. "}, "run_times": ["melt and quench of 2 cells with the learned potential PET-MAD, 64 runs (164 atoms): 1,977 to 4,476 s each on 4 vCPUs (AMD EPYC, Intel Xeon).", "r²SCAN relaxation in our DFT code, 128 runs (164 atoms): 141 to 1,120 s each on 16 vCPUs (AMD EPYC, Intel Xeon).", "HSE06 single point in our DFT code, 4 runs (164 atoms): 504 to 854 s each on 16 vCPUs (AMD EPYC, Intel Xeon)."]}